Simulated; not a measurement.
{"formula": "AgFe2F8", "space_group": "C2/m", "property": "refractive index and optical absorption", "method": {"name": "r²SCAN+U by independent particles, moved to HSE06's gap, without excitons, local fields, phonons or spin–orbit coupling", "program": "dft", "known_error": "We have no test on magnets, and in our tests on 54 other crystals with direct gaps over 1.2 eV, it missed the refractive index measured below the gap by 3% on average."}, "notes": ["The onsets share the error of HSE06's gap. In our tests on 44 magnetic insulators of 3d metals, HSE06 missed the measured gap, mostly an edge of absorption, by 0.7 eV on average, and was usually too wide.", "The remaining notes are on the crystal's structure and ground state.", "r²SCAN+U can choose the wrong magnetic order, or give one to a crystal that really has none."], "caution": "Some of these results are doubtful; see the notes after them.", "values": {"refractive_index_at_long_wavelengths": 1.73, "electronic_permittivity": 2.99, "refractive_index_at_589_nm": 1.8, "refractive_index_at_589_nm_by_polarisation": {"along b": 1.68, "at 43° from c": 1.74, "at 33° from a": 1.97}, "birefringence_at_long_wavelengths": 0.222, "birefringence_at_589_nm": 0.282, "abbe_number": 11, "onset_of_direct_absorption_at_1_per_μm_eV": 2.98, "onset_above_band_gap_eV": 0.12, "onset_of_direct_absorption_at_10_per_μm_eV": 3.51, "direct_absorption_at_589_nm_per_μm": 0, "efficiency_of_an_ideal_solar_cell_0.5_μm_thick_by_direct_absorption_percent": 4.8}, "structure": {"cell": {"a": 8.207, "b": 6.309, "c": 5.372, "beta": 100.27}, "sites": [["Ag", "2a", 0, 0, 0], ["Fe", "4i", 0.3167, 0, 0.5523], ["F", "4i", 0.2007, 0, 0.828], ["F", "4i", 0.4412, 0, 0.2775], ["F", "8j", 0.1423, 0.192, 0.3433]], "relaxed_in": "r²SCAN+U (U = 2.5 eV on Fe)", "starting_structure": "a calculated one from the Alexandria database"}, "ground_state": {"method": "r²SCAN+U", "program": "dft", "energy_above_hull_meV_per_atom": 82, "magnetic_order": "antiferromagnetic"}, "notes_on_the_results": {"notes": ["Every transition is moved up by 1.75 eV, which makes the least direct gap 2.89 eV, as in HSE06. The band gap in HSE06 is 2.85 eV, and without phonons nothing is absorbed between the two.", "The transition across r²SCAN+U's least direct gap is forbidden or nearly so: its Kane energy 2|p|²/m is under 0.01 eV. No transition at that point up to 3.0 eV higher has a mean Kane energy of 1 eV.", "The polarisations' onsets lie close together: their spread, from where one reaches 1 per μm to where all do, is 0.03 eV.", "Up to 10 eV, the mean ε₂, smoothed by 0.1 eV, has 5 peaks, of which the lowest in energy and the most prominent are 3.3 at 4.0 eV, 1.9 at 5.3 eV, 2.3 at 6.2 eV and 2.6 at 7.0 eV.", "Sunlight (AM1.5G) offers 2.7 mA/cm² above the band gap of 2.85 eV, of which a film 500 nm thick on a mirror, with no reflection at its front, absorbs 2.1. With only the radiative loss of a perfect absorber with that gap, a film's efficiency would be 4.8%. That is as uncertain as the absorption near the edge.", "The shift exceeds the gap that it corrects, so the strength of the absorption near the edge is uncertain. Where that absorption is strong, the index is uncertain too, even at long wavelengths. In a magnet one shift for all transitions is crude, and those within an ion's own shell, which colour many such crystals, are missing.", "The remaining notes are on the crystal's structure and ground state.", "The crystal has moments on Ag, which has no U, and in our tests on such compounds the gap in r²SCAN+U was typically a third of HSE06's."]}, "run_times": {"this_property": ["HSE06 single point with band energies (22 atoms, 30 k-points, bands at 5 k-points, spin-polarised): 64 s on 16 vCPUs (AMD EPYC).", "r²SCAN+U single point with independent-particle optics (22 atoms, 147 k-points, 189 bands, k·p interpolation between the k-points, spin-polarised): 47 s on 16 vCPUs (AMD EPYC).", "r²SCAN+U single point with independent-particle optics (22 atoms, 147 k-points, 1 k-point for the optics, 48 empty bands, spin-polarised): 52 s on 16 vCPUs (AMD EPYC).", "Together these used 43 vCPU-minutes."]}}